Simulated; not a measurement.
{"material": "amorphous B₂Si₂O₇ on monolayer MoS₂", "family": "amorphous insulators on monolayer channels", "design": {"channel": "MoS2", "host": "B", "guest": "Si", "share": 0.5, "nitrogen": 0}, "what": "one periodic stack of amorphous B₂Si₂O₇ and monolayer MoS₂, with two interfaces", "formula": "Mo12B24H8O88S24Si24", "method": "A stack is periodic, with one perfect trigonal prismatic sheet of 12 formula units between the two faces of a film of the insulator. The film was melted and quenched alone by the learned potential PET-MAD, with every mass set to 25 u, and four hydrogens on each face, which extra anions balance (two H₂O in an oxide). Restraints kept it within 21 Å, the anions apart, and each hydrogen on an anion near its face. That potential, with D3's dispersion, laid the sheet on the film and set the stack's height. Then r²SCAN+rVV10 relaxed its atoms for up to about eight steps at Γ, and r²SCAN at one other k-point lined up the sheet and the film's middle by the potentials at their atoms. The insulator's edges are medians over 6 cells of the glass alone, which PET-MAD quenched and r²SCAN relaxed. They are from PBE0 with 1/ε∞ of exact exchange, in one snapshot of PET-MAD's zero-point and 300 K vibrations. The sheet is cut from the 2H crystal, as r²SCAN+rVV10 relaxes that. Its edges are the free sheet's in HSE06, each moved as spin–orbit coupling moves r²SCAN's. The code is our DFT code, but for the crystal, the spin–orbit shifts and the glass's ε∞, which are VASP's.", "check_against_measurements": {"summary": "This method failed its check, against 20 barriers for holes by photoemission on MoS₂ and WS₂ of one or more layers. A change of insulator was 1.31 eV off (root mean square), where 0.5 was allowed and predicting no change gives 1.28. The values were 1.0 eV off, and the worst, one each of TiO₂ and ZnO, 2.5 eV. Three changes of channel on silica were 0.95 eV off, against 0.57. Six conduction edges by internal photoemission were from 0.4 eV too low to 1.4 eV too high. These figures are from before hydrogen was tethered to the anions in the melt. The channel's gap, which the barrier for electrons subtracts, is unchecked, as are the density, the permittivity and the bonds.", "properties": {}}, "caveats": ["The barriers rest on the dipoles of the film's faces, which the potential and the assumed amount of hydrogen set, and the standard errors leave that out. The potential feels no long-range field, and nothing keeps a film unpolarised. So a stack's barriers are for the film's middle, between faces whose own can differ by 2 eV. An insulator that is grown on a sheet may meet it quite differently, and its screening of the sheet's gap isn't included.", "A stack has a gap if r²SCAN gives it over 0.3 eV at its one k-point. The others are averaged in, and the mean is unsound if they are the majority.", "By our own rule, a cell is partly crystallised if its cations' strongest Bragg peak is over half a perfect crystal's. Glassy ones have 0.15 to 0.4 of it, and some lie between.", "The hybrid's gaps of these glasses can miss those of real films by about 2 eV either way. Silica's is 9.9 eV against a measured 8.9 (Afanas'ev and Stesmans, 2000).", "The quick quench leaves defects in some films, such as molecules of water, or silicon with under four anions."], "against_photoemission": "This very pair wasn't compared. In the check's SiO₂ on monolayer MoS₂, the insulator's conduction edge over the channel's valence edge is 1.41 eV above one group's measured value. In the check's SiO₂ on multilayer MoS₂, the insulator's conduction edge over the channel's valence edge is 0.97 eV above one group's measured value. This design may miss by another amount.", "this_stack": {"electron_barrier_ev": 3.779, "hole_barrier_ev": 4.559, "r2scan_gap_at_one_k_point_ev": 2.132}, "mean_of_all_stacks": {"electron_barrier_ev": 3.358, "hole_barrier_ev": 4.98, "percent_with_a_gap": 100.0}, "partly_crystallised": false, "strongest_bragg_peak_of_the_cations": 0.171, "closest_pair_across_without_hydrogen": {"atoms": "S–O", "angstrom": 3.02}, "hydrogens_on_no_anion": 0, "oxygens_with_two_or_more_hydrogens": 0, "silicons_with_under_four_anions": 0, "quench_ps": 14.1, "structure_from_learned_potential": {"lattice_angstrom": [[11.0, 0.0, 0.0], [-5.5, 9.526, 0.0], [0.0, 0.0, 28.55]], "sites_fractional": [["Mo", 0.1622, 0.6588, 0.0628], ["S", 0.8288, 0.3261, 0.0092], ["S", 0.8279, 0.3252, 0.1173], ["Mo", 0.3286, 0.9927, 0.0626], ["S", 0.9954, 0.6578, 0.0088], ["S", 0.9964, 0.6595, 0.1174], ["Mo", 0.1618, 0.1584, 0.0622], ["S", 0.83, 0.8256, 0.0081], ["S", 0.8287, 0.8259, 0.1168], ["Mo", 0.328, 0.4922, 0.062], ["S", 0.9956, 0.1595, 0.0081], ["S", 0.9958, 0.1587, 0.1171], ["Mo", 0.4945, 0.8252, 0.0623], ["S", 0.1611, 0.4926, 0.0082], ["S", 0.163, 0.493, 0.1171], ["Mo", 0.494, 0.3249, 0.0621], ["S", 0.1624, 0.9919, 0.008], ["S", 0.1625, 0.9932, 0.1171], ["Mo", 0.6613, 0.6592, 0.0622], ["S", 0.328, 0.3252, 0.0075], ["S", 0.3273, 0.3252, 0.116], ["Mo", 0.8295, 0.9927, 0.0624], ["S", 0.4947, 0.6588, 0.0077], ["S", 0.4946, 0.659, 0.1166], ["Mo", 0.661, 0.1593, 0.0628], ["S", 0.3277, 0.8254, 0.0082], ["S", 0.3289, 0.8262, 0.117], ["Mo", 0.8286, 0.4924, 0.0631], ["S", 0.495, 0.1589, 0.008], ["S", 0.4945, 0.1596, 0.1171], ["Mo", 0.9965, 0.8255, 0.0627], ["S", 0.6623, 0.4924, 0.0081], ["S", 0.6597, 0.4928, 0.1165], ["Mo", 0.9958, 0.3257, 0.0631], ["S", 0.6622, 0.9933, 0.0082], ["S", 0.6621, 0.9925, 0.1168], ["O", 0.1162, 0.9768, 0.6548], ["Si", 0.2949, 0.2828, 0.2502], ["O", 0.1703, 0.8461, 0.3533], ["O", 0.6731, 0.8231, 0.9088], ["B", 0.782, 0.0796, 0.4337], ["O", 0.5574, 0.7456, 0.537], ["B", 0.7318, 0.4238, 0.5651], ["O", 0.8213, 0.3345, 0.908], ["O", 0.6519, 0.1908, 0.5017], ["Si", 0.2139, 0.545, 0.6306], ["O", 0.4194, 0.4214, 0.2237], ["O", 0.2182, 0.0561, 0.4064], ["O", 0.0434, 0.7504, 0.6838], ["O", 0.6812, 0.1197, 0.296], ["B", 0.0766, 0.8859, 0.6918], ["B", 0.8514, 0.0828, 0.5953], ["Si", 0.3658, 0.1619, 0.4337], ["O", 0.4181, 0.0566, 0.4531], ["Si", 0.5568, 0.0548, 0.4685], ["B", 0.6608, 0.5204, 0.8347], ["O", 0.2004, 0.4612, 0.7625], ["Si", 0.045, 0.321, 0.2562], ["Si", 0.3931, 0.4526, 0.3388], ["Si", 0.245, 0.3116, 0.4939], ["O", 0.7948, 0.2757, 0.8184], ["O", 0.8369, 0.1289, 0.4782], ["O", 0.7018, 0.1469, 0.7371], ["O", 0.1981, 0.576, 0.4173], ["B", 0.7954, 0.1029, 0.3016], ["O", 0.254, 0.7007, 0.3025], ["B", 0.2223, 0.113, 0.6564], ["O", 0.2587, 0.9589, 0.7953], ["O", 0.1497, 0.4624, 0.2842], ["Si", 0.3198, 0.535, 0.4243], ["Si", 0.7997, 0.2967, 0.7622], ["Si", 0.6146, 0.74, 0.8597], ["B", 0.346, 0.0641, 0.2571], ["B", 0.6547, 0.9359, 0.6455], ["O", 0.8065, 0.4688, 0.2122], ["O", 0.0657, 0.9341, 0.7346], ["O", 0.8637, 0.0599, 0.4031], ["O", 0.3003, 0.415, 0.3866], ["O", 0.1181, 0.3849, 0.6145], ["O", 0.14, 0.2554, 0.237], ["O", 0.7921, 0.3546, 0.5648], ["Si", 0.2794, 0.5994, 0.7292], ["O", 0.5717, 0.8058, 0.6278], ["O", 0.3261, 0.6353, 0.5901], ["O", 0.4434, 0.67, 0.8494], ["O", 0.0387, 0.226, 0.7828], ["B", 0.6356, 0.1151, 0.6948], ["O", 0.9554, 0.5637, 0.4421], ["Si", 0.8349, 0.9408, 0.3645], ["O", 0.6923, 0.4294, 0.8567], ["O", 0.7029, 0.795, 0.3838], ["O", 0.7501, 0.566, 0.4165], ["O", 0.9779, 0.481, 0.3596], ["O", 0.6728, 0.4994, 0.567], ["O", 0.9603, 0.3644, 0.7439], ["Si", 0.0902, 0.9084, 0.3849], ["O", 0.2557, 0.9263, 0.2677], ["B", 0.8609, 0.4502, 0.3345], ["O", 0.0859, 0.0563, 0.8149], ["Si", 0.281, 0.8542, 0.3142], ["B", 0.1154, 0.68, 0.6836], ["O", 0.669, 0.6286, 0.8606], ["Si", 0.801, 0.2252, 0.5266], ["O", 0.8809, 0.482, 0.288], ["O", 0.9813, 0.9407, 0.3559], ["O", 0.9925, 0.7826, 0.8135], ["O", 0.114, 0.6102, 0.6436], ["O", 0.9786, 0.348, 0.2096], ["O", 0.9873, 0.1274, 0.5835], ["O", 0.7659, 0.1098, 0.5682], ["B", 0.5732, 0.827, 0.4991], ["O", 0.5283, 0.3612, 0.6283], ["Si", 0.4923, 0.6905, 0.588], ["B", 0.0664, 0.35, 0.7632], ["B", 0.6091, 0.763, 0.4193], ["Si", 0.0991, 0.9336, 0.7894], ["O", 0.7382, 0.5805, 0.2717], ["O", 0.0886, 0.23, 0.4749], ["O", 0.3222, 0.4752, 0.4761], ["B", 0.1209, 0.1939, 0.811], ["B", 0.6344, 0.4277, 0.7541], ["Si", 0.1397, 0.2591, 0.5946], ["O", 0.9807, 0.7813, 0.4197], ["O", 0.7962, 0.0075, 0.6355], ["O", 0.3309, 0.2359, 0.4764], ["O", 0.382, 0.5807, 0.3139], ["O", 0.7278, 0.389, 0.3535], ["Si", 0.8182, 0.3945, 0.8567], ["B", 0.5399, 0.0647, 0.2982], ["Si", 0.4807, 0.7792, 0.8042], ["O", 0.7829, 0.9791, 0.3164], ["Si", 0.0264, 0.4863, 0.4138], ["O", 0.2074, 0.7656, 0.846], ["O", 0.6542, 0.824, 0.4627], ["O", 0.6505, 0.0574, 0.4235], ["O", 0.7485, 0.4094, 0.7519], ["O", 0.9252, 0.2142, 0.292], ["O", 0.5949, 0.9886, 0.6746], ["O", 0.5153, 0.9115, 0.498], ["B", 0.8946, 0.6381, 0.4256], ["O", 0.1887, 0.68, 0.723], ["O", 0.0082, 0.7409, 0.9045], ["O", 0.2157, 0.2196, 0.6357], ["O", 0.469, 0.6731, 0.4131], ["O", 0.965, 0.3349, 0.5151], ["O", 0.6058, 0.2079, 0.673], ["Si", 0.5024, 0.2719, 0.6759], ["B", 0.5647, 0.4727, 0.6004], ["O", 0.4287, 0.8925, 0.8094], ["O", 0.3019, 0.5536, 0.6778], ["Si", 0.0396, 0.705, 0.8523], ["O", 0.9761, 0.3315, 0.4313], ["Si", 0.6327, 0.435, 0.3838], ["B", 0.8031, 0.5102, 0.2573], ["O", 0.5122, 0.5576, 0.6017], ["O", 0.503, 0.2908, 0.4069], ["O", 0.4864, 0.126, 0.2682], ["B", 0.2972, 0.8728, 0.8169], ["O", 0.9629, 0.5374, 0.8435], ["O", 0.553, 0.497, 0.3524], ["O", 0.3279, 0.3144, 0.3056], ["O", 0.344, 0.142, 0.6792], ["O", 0.2963, 0.1412, 0.2357], ["O", 0.6506, 0.8445, 0.8134], ["O", 0.2296, 0.2908, 0.8369], ["O", 0.6196, 0.5045, 0.789], ["O", 0.2471, 0.3108, 0.551], ["B", 0.262, 0.5811, 0.3004], ["O", 0.4486, 0.9568, 0.327], ["B", 0.9829, 0.2664, 0.474], ["O", 0.4266, 0.7014, 0.7544], ["O", 0.5337, 0.3748, 0.7203], ["H", 0.9173, 0.3874, 0.2127], ["H", 0.4058, 0.4269, 0.1906], ["H", 0.6653, 0.5769, 0.2521], ["H", 0.7552, 0.4902, 0.1895], ["H", 0.2545, 0.3864, 0.83], ["H", 0.6527, 0.897, 0.915], ["H", 0.8767, 0.29, 0.9119], ["H", 0.9276, 0.7527, 0.9079]]}, "structure_after_r2scan": {"lattice_angstrom": [[11.0, 0.0, 0.0], [-5.5, 9.526, 0.0], [0.0, 0.0, 28.55]], "sites_fractional": [["Mo", 0.1258, 0.5879, 0.0623], ["S", 0.7922, 0.2533, 0.0085], ["S", 0.7924, 0.254, 0.1172], ["Mo", 0.2922, 0.9213, 0.0626], ["S", 0.9587, 0.5876, 0.0079], ["S", 0.9596, 0.5875, 0.1173], ["Mo", 0.1251, 0.0877, 0.0626], ["S", 0.7934, 0.7553, 0.0077], ["S", 0.7921, 0.7542, 0.1171], ["Mo", 0.2926, 0.4212, 0.0615], ["S", 0.9588, 0.0879, 0.0079], ["S", 0.9589, 0.0879, 0.1176], ["Mo", 0.4586, 0.7548, 0.0622], ["S", 0.1246, 0.4208, 0.0073], ["S", 0.1281, 0.4218, 0.1166], ["Mo", 0.4585, 0.254, 0.0621], ["S", 0.1256, 0.9215, 0.0081], ["S", 0.1255, 0.9212, 0.1174], ["Mo", 0.6261, 0.5885, 0.062], ["S", 0.2917, 0.2533, 0.0073], ["S", 0.292, 0.2548, 0.1166], ["Mo", 0.7925, 0.9214, 0.0626], ["S", 0.4598, 0.5889, 0.0071], ["S", 0.4587, 0.5878, 0.1164], ["Mo", 0.6251, 0.0877, 0.0628], ["S", 0.292, 0.755, 0.0076], ["S", 0.2921, 0.7544, 0.1171], ["Mo", 0.7927, 0.421, 0.0625], ["S", 0.4589, 0.0873, 0.0077], ["S", 0.4584, 0.0882, 0.1174], ["Mo", 0.9591, 0.7543, 0.0626], ["S", 0.6263, 0.4211, 0.0075], ["S", 0.6247, 0.4212, 0.1164], ["Mo", 0.9595, 0.2544, 0.0628], ["S", 0.6257, 0.9222, 0.0081], ["S", 0.6252, 0.9207, 0.1173], ["O", 0.1283, 0.0056, 0.6583], ["Si", 0.2958, 0.2912, 0.2494], ["O", 0.1724, 0.8575, 0.355], ["O", 0.7186, 0.8803, 0.903], ["B", 0.7809, 0.0898, 0.4348], ["O", 0.566, 0.7642, 0.5394], ["B", 0.7348, 0.4413, 0.5633], ["O", 0.8398, 0.38, 0.9104], ["O", 0.6528, 0.2035, 0.5023], ["Si", 0.2231, 0.5635, 0.6322], ["O", 0.4195, 0.4252, 0.2206], ["O", 0.2152, 0.0649, 0.4084], ["O", 0.0652, 0.7799, 0.6855], ["O", 0.6842, 0.1329, 0.2984], ["B", 0.0924, 0.9129, 0.6946], ["B", 0.8598, 0.1026, 0.5957], ["Si", 0.3632, 0.1718, 0.4351], ["O", 0.4167, 0.0679, 0.4551], ["Si", 0.556, 0.0662, 0.4698], ["B", 0.6945, 0.5683, 0.832], ["O", 0.2251, 0.4982, 0.7658], ["Si", 0.0447, 0.3303, 0.256], ["Si", 0.3942, 0.4636, 0.3377], ["Si", 0.2465, 0.3281, 0.4931], ["O", 0.8099, 0.3083, 0.8206], ["O", 0.8376, 0.1407, 0.4791], ["O", 0.7282, 0.1802, 0.7383], ["O", 0.1933, 0.5844, 0.4152], ["B", 0.7983, 0.1151, 0.303], ["O", 0.2551, 0.7112, 0.3044], ["B", 0.2354, 0.141, 0.6578], ["O", 0.2837, 0.9933, 0.7939], ["O", 0.1483, 0.4751, 0.2826], ["Si", 0.3175, 0.5473, 0.422], ["Si", 0.8211, 0.3292, 0.7643], ["Si", 0.6555, 0.7935, 0.8551], ["B", 0.3488, 0.0747, 0.2587], ["B", 0.6657, 0.9565, 0.6476], ["O", 0.7598, 0.399, 0.2139], ["O", 0.0768, 0.955, 0.7378], ["O", 0.8614, 0.0673, 0.4045], ["O", 0.2978, 0.4263, 0.3847], ["O", 0.1244, 0.4041, 0.6159], ["O", 0.1423, 0.2669, 0.2372], ["O", 0.796, 0.3732, 0.5634], ["Si", 0.3024, 0.6297, 0.7298], ["O", 0.5769, 0.8267, 0.6305], ["O", 0.3355, 0.6526, 0.5917], ["O", 0.4836, 0.7225, 0.8467], ["O", 0.064, 0.2651, 0.7892], ["B", 0.6534, 0.1408, 0.6976], ["O", 0.9517, 0.5695, 0.4416], ["Si", 0.8342, 0.95, 0.3654], ["O", 0.723, 0.4772, 0.8552], ["O", 0.7016, 0.8045, 0.3843], ["O", 0.7469, 0.5746, 0.4178], ["O", 0.9712, 0.4905, 0.3579], ["O", 0.6752, 0.5164, 0.5652], ["O", 0.9843, 0.3998, 0.7484], ["Si", 0.0891, 0.9167, 0.3863], ["O", 0.2588, 0.937, 0.2694], ["B", 0.8506, 0.453, 0.3337], ["O", 0.1116, 0.0905, 0.8158], ["Si", 0.283, 0.8649, 0.3159], ["B", 0.136, 0.7085, 0.6851], ["O", 0.7083, 0.6811, 0.8562], ["Si", 0.8039, 0.2394, 0.526], ["O", 0.8612, 0.4741, 0.2866], ["O", 0.9803, 0.949, 0.3572], ["O", 0.0235, 0.8179, 0.8191], ["O", 0.1266, 0.6317, 0.6461], ["O", 0.9753, 0.3498, 0.2092], ["O", 0.9959, 0.1483, 0.5835], ["O", 0.7734, 0.1303, 0.5692], ["B", 0.5744, 0.8388, 0.5002], ["O", 0.5436, 0.382, 0.6288], ["Si", 0.5025, 0.7105, 0.5905], ["B", 0.0908, 0.3871, 0.7681], ["B", 0.6056, 0.773, 0.419], ["Si", 0.1227, 0.9649, 0.7918], ["O", 0.6788, 0.5186, 0.2651], ["O", 0.0901, 0.2454, 0.4743], ["O", 0.3242, 0.4898, 0.4739], ["B", 0.1575, 0.2299, 0.809], ["B", 0.658, 0.4619, 0.7534], ["Si", 0.1477, 0.2807, 0.5945], ["O", 0.9791, 0.7886, 0.4206], ["O", 0.8054, 0.025, 0.6354], ["O", 0.3293, 0.2475, 0.4776], ["O", 0.3823, 0.5895, 0.3117], ["O", 0.7208, 0.3938, 0.3551], ["Si", 0.8421, 0.4331, 0.8577], ["B", 0.5424, 0.0766, 0.3002], ["Si", 0.5158, 0.8218, 0.7992], ["O", 0.7847, 0.9905, 0.3175], ["Si", 0.0217, 0.4943, 0.4118], ["O", 0.2423, 0.7903, 0.8377], ["O", 0.6486, 0.8294, 0.4631], ["O", 0.6495, 0.0685, 0.4248], ["O", 0.7703, 0.4405, 0.7516], ["O", 0.9284, 0.225, 0.293], ["O", 0.6141, 0.0129, 0.6786], ["O", 0.5169, 0.924, 0.4996], ["B", 0.8917, 0.6453, 0.4259], ["O", 0.216, 0.7143, 0.7233], ["O", 0.0724, 0.7696, 0.9069], ["O", 0.2297, 0.244, 0.6341], ["O", 0.4653, 0.6872, 0.4112], ["O", 0.9664, 0.3517, 0.5133], ["O", 0.6148, 0.227, 0.6757], ["Si", 0.5168, 0.2968, 0.6775], ["B", 0.5749, 0.4929, 0.6013], ["O", 0.4615, 0.934, 0.8016], ["O", 0.3116, 0.5703, 0.6791], ["Si", 0.0797, 0.7351, 0.8522], ["O", 0.9723, 0.3392, 0.4294], ["Si", 0.6292, 0.444, 0.385], ["B", 0.761, 0.463, 0.2554], ["O", 0.5247, 0.5793, 0.605], ["O", 0.4989, 0.3004, 0.4082], ["O", 0.4889, 0.1377, 0.2702], ["B", 0.328, 0.9063, 0.8111], ["O", 0.9917, 0.5679, 0.8427], ["O", 0.5522, 0.5092, 0.354], ["O", 0.3334, 0.3257, 0.3045], ["O", 0.356, 0.1726, 0.6819], ["O", 0.2987, 0.15, 0.2364], ["O", 0.6862, 0.8899, 0.8067], ["O", 0.2894, 0.3253, 0.8227], ["O", 0.6486, 0.5464, 0.7866], ["O", 0.2515, 0.3344, 0.5501], ["B", 0.2617, 0.5915, 0.2996], ["O", 0.4508, 0.968, 0.3287], ["B", 0.9835, 0.2803, 0.4729], ["O", 0.4551, 0.732, 0.7516], ["O", 0.5542, 0.405, 0.7206], ["H", 0.8962, 0.3666, 0.2112], ["H", 0.3952, 0.462, 0.1938], ["H", 0.6036, 0.4987, 0.2432], ["H", 0.697, 0.3997, 0.1904], ["H", 0.3148, 0.4207, 0.8151], ["H", 0.69, 0.946, 0.9125], ["H", 0.9054, 0.3508, 0.9193], ["H", 0.9974, 0.7847, 0.9169]]}, "definitions": "The barrier for holes is the channel's valence edge less the insulator's, and that for electrons is the insulator's conduction edge less the channel's. By our own rule, the glass's valence edge passes over one filled level for every 20 anions, which in oxides usually puts it 0.2 to 0.7 eV under the highest, and with nitrogen can put it further. Its conduction edge passes over up to as many empty levels that are spread over fewer than ten atoms.", "run_times": ["r²SCAN and HSE06 on the channel in our DFT code, 2 runs (3 to 12 atoms): 8 to 30 s each on 16 vCPUs (AMD EPYC, Intel Xeon).", "melt, quench and vibrations of the glass with PET-MAD, 6 runs (121 atoms): 1,122 to 1,188 s each on 4 vCPUs (Intel Xeon).", "r²SCAN relaxation of the glass in our DFT code, 6 runs (121 atoms): 136 to 361 s each on 16 vCPUs (AMD EPYC, Intel Xeon).", "levels of the glass in our DFT code, once with HSE06 and twice with dielectric-dependent PBE0, 6 runs (121 atoms): 180 to 384 s each on 16 vCPUs (AMD EPYC, Intel Xeon).", "melt and quench of the film with PET-MAD, 16 runs (144 atoms): 897 to 1,609 s each on 4 vCPUs (AMD EPYC, Intel Xeon).", "relaxation of the sheet on the film with PET-MAD and D3, 16 runs (180 atoms): 294 to 1,223 s each on 4 vCPUs (AMD EPYC, Intel Xeon).", "r²SCAN+rVV10 relaxation of the stack in our DFT code, 16 runs (180 atoms): 64 to 187 s each on 16 vCPUs (AMD EPYC, Intel Xeon)."]}